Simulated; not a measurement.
{"formula": "RuTe2", "space_group": "Pa-3", "property": "point defect", "of": {"defect": "Se on Te's site"}, "method": {"name": "r²SCAN supercell at one k-point, searched from several starting structures in PBEsol, corrected for its size, and set against HSE06's band edges", "program": "VASP 6.6.1, with our DFT code for the band edges and the permittivity, and pydefect 0.10.1 for the correction"}, "notes": ["Charges from +2 to −2 were calculated, in a supercell of 48 atoms whose images lie 11.2 Å apart. There, at one mean-value k-point, away from Γ, VASP relaxed 15 defect structures with PBEsol, and then, with r²SCAN, the best at each charge that the defect held. A relaxation stops, often at its first step in the second functional, once it is predicted to gain under 4 meV more in the first or 8 meV in the second, and that gain is counted. One that runs out of steps may have up to 50 meV left. The size correction (after Kumagai and Oba) uses a static permittivity of 23, from our DFT code's perturbation theory with r²SCAN. That functional gives this crystal a direct gap of only 0.51 eV, so the permittivity is a rough one, from a coarse k-mesh that avoids the points of high symmetry.", "An electron that might trap itself beside it wasn't sought. Only the nearest neighbours are listed, so longer bonds may be left out.", "The remaining notes are on the crystal's structure and ground state.", "A real form can lie above another if it is made at high pressure or temperature. DFT can also misrank two forms, as r²SCAN puts rutile above anatase, and hcp Co above bcc."], "caution": "The crystal's structure or ground state is in some doubt; see the notes after the results.", "structure": {"cell": {"a": 6.442}, "sites": [["Ru", "4a", 0, 0, 0], ["Te", "8c", 0.3734, 0.3734, 0.3734]], "relaxed_in": "r²SCAN", "starting_structure": "a measured one from the Crystallography Open Database"}, "values": {"host_band_gap_eV": 0.74, "stable_charges": [0], "transition_levels": [], "formation_energy_with_fermi_level_at_valence_band_top_eV": {"0": 0.23}, "formation_energy_with_fermi_level_in_mid_gap_eV": 0.23, "growth_for_these_energies": {"favours_the_defect": "most", "chemical_potentials_from_elements_at_0_K_eV": {"Se": -0.21, "Te": 0.0}, "in_equilibrium_with": ["solid RuSe₂ from the Materials Project"]}}, "ground_state": {"method": "r²SCAN", "program": "our DFT code", "energy_above_hull_meV_per_atom": 11, "magnetic_order": "none"}, "notes_on_the_results": {"notes": ["Aligned by the mean electrostatic potential, HSE06's valence-band top lies 0.37 eV below r²SCAN's, and its conduction-band bottom 0.07 eV above r²SCAN's, whose gap is 0.30 eV with the supercell's settings. These values leave out spin–orbit coupling, which narrows the ground state's gap by 0.02 eV. Unless it is said below, a deep level stays put while those edges move, so its depth changes by that edge's shift.", "The defect is neutral at every Fermi level, with no level in the gap.", "At a charge of 0, it has 3 Ru at 2.62 Å and 1 Te at 2.72 Å, where Te had 3 Ru at 2.67 Å and 1 Te at 2.82 Å.", "The remaining notes are on the crystal's structure and ground state.", "The crystal lies 11 meV per atom above another structure of this formula, a measured one (COD 1528256) in space group Pnnm.", "In r²SCAN, a gap as narrow as this crystal's is often half the real one, or less."], "on_the_method": {"known_error": "This sort of defect wasn't checked systematically, but donors' levels deeper than 0.1 eV were 0.4 eV from measured ones on average, and anion vacancies' 0.6 eV; formation energies were 0.5 eV off for Schottky and Frenkel pairs, nearly all in halides, and a like calculation of neutral oxygen vacancies was 0.8 eV off."}}, "run_times": {"this_property": ["Our DFT code, r²SCAN single point (12 atoms, 32 k-points): 6 s on 4 vCPUs (AMD EPYC).", "Our DFT code, HSE06 single point with band energies (12 atoms, 54 k-points, bands at 2 k-points): 60 s on 16 vCPUs (AMD EPYC).", "Our DFT code, HSE06 single point (12 atoms, 54 k-points): 33 s on 16 vCPUs (AMD EPYC).", "Our DFT code, r²SCAN single point with band energies (12 atoms, 5×5×5 k-mesh, bands at 4 k-points): 8 s on 4 vCPUs (AMD EPYC).", "Our DFT code, r²SCAN DFPT permittivity and Born charges with their ground state (12 atoms, 32 k-points): 7.3 min on 4 vCPUs (AMD EPYC).", "Our DFT code, r²SCAN DFPT Γ-point phonons with their ground state (12 atoms, 32 k-points): 5.4 min on 16 vCPUs (AMD EPYC).", "pydefect, finite-size charge corrections, 12 runs: 2 to 3 s each on 4 vCPUs (AMD EPYC), summing to 28 s.", "Its runs, timed or not, include those on the perfect crystal, and any on an element, but not those behind its hull of competing phases."]}}